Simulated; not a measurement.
{"formula": "GeP2Se6", "space_group": "R3", "property": "Seebeck coefficient against doping and temperature", "of": {"carriers": "electrons"}, "method": {"name": "Boltzmann equation at a constant relaxation time, on r²SCAN's bands with spin–orbit coupling and without rVV10", "program": "The DFT code and BoltzTraP2 26.3.1", "known_error": "In our tests on 18 doped crystals with gaps under 1 eV in r²SCAN, it missed 76 measured coefficients by 24 μV/K in the median, and nine in ten by under 100."}, "notes": ["BoltzTraP2 interpolated the bands from 240 k-points that symmetry leaves distinct, and misses further points near the edges by about 2 meV.", "Each mass is that of one parabolic band with as many electrons and the same conductivity or Seebeck coefficient. Those are of the electrons alone, and count the undoped crystal's own among them.", "The values without an axis are for grains of all orientations side by side.", "While one sign of carrier conducts, the coefficient depends on how the relaxation time changes with energy, and not on its length. The second set of values has scattering in proportion to the density of states, which in doped crystals missed measurements by more, nearly always falling short, and sometimes had the wrong sign.", "Doping only moves the Fermi level in the static crystal's bands, which is crude at 10²¹ per cm³. Phonon drag and polarons are left out, and whether the crystal can be so doped or so heated isn't calculated."], "caution": "Some of these results are doubtful; see the notes after them.", "structure": {"cell": {"a": 6.245, "c": 19.825}, "sites": [["Ge", "3a", 0, 0, 0], ["P", "3a", 0, 0, 0.2759], ["P", "3a", 0, 0, 0.3878], ["Se", "9b", 0.0048, 0.3181, 0.084], ["Se", "9b", 0.005, 0.6907, 0.9147]], "relaxed_in": "r²SCAN+rVV10", "starting_structure": "a calculated one from the Alexandria database"}, "values": {"net_doping_per_cm3": [1e+18, 1e+19, 1e+20, 1e+21], "seebeck_coefficient_microvolt_per_K": {"300 K": [-303, -129, -61, -58], "600 K": [-399, -241, -140, -91], "900 K": [-236, -299, -212, -110]}, "seebeck_coefficient_with_scattering_by_density_of_states_microvolt_per_K": {"300 K": [-247, -81, 24, 18], "600 K": [-335, -155, -11, 75], "900 K": [-275, -219, -67, 61]}, "seebeck_coefficient_by_axis_microvolt_per_K": {"a": {"300 K": [-301, -127, -64, -60], "600 K": [-394, -241, -145, -92], "900 K": [-207, -291, -215, -109]}, "c": {"300 K": [-308, -135, -54, -51], "600 K": [-415, -242, -126, -90], "900 K": [-344, -325, -202, -113]}}, "conductivity_over_relaxation_time_1e18_per_ohm_m_s": {"300 K": [0.12, 1.1, 6.4, 26], "600 K": [0.096, 0.8, 5.0, 23], "900 K": [0.35, 0.61, 3.7, 19]}, "conductivity_over_relaxation_time_by_axis_1e18_per_ohm_m_s": {"a": {"300 K": [0.13, 1.2, 7.0, 33], "600 K": [0.11, 0.91, 5.7, 28], "900 K": [0.41, 0.71, 4.2, 23]}, "c": {"300 K": [0.08, 0.76, 5.1, 14], "600 K": [0.069, 0.59, 3.7, 14], "900 K": [0.22, 0.43, 2.6, 12]}}, "undoped_seebeck_coefficient_microvolt_per_K": {"600 K": -334, "900 K": -217}, "undoped_seebeck_coefficient_with_scattering_by_density_of_states_microvolt_per_K": {"600 K": -436, "900 K": -282}, "undoped_seebeck_coefficient_by_axis_microvolt_per_K": {"a": {"600 K": -296, "900 K": -185}, "c": {"600 K": -469, "900 K": -342}}, "undoped_conductivity_over_relaxation_time_1e18_per_ohm_m_s": {"600 K": 0.032, "900 K": 0.33}, "undoped_conductivity_over_relaxation_time_by_axis_1e18_per_ohm_m_s": {"a": {"600 K": 0.038, "900 K": 0.39}, "c": {"600 K": 0.021, "900 K": 0.21}}, "undoped_carriers_of_each_sign_per_cm3": {"600 K": 3.2e+17, "900 K": 5.6e+18}, "fermi_level_above_the_conduction_band_bottom_eV": {"300 K": [-0.02, 0.06, 0.24, 0.38], "600 K": [-0.11, 0.01, 0.18, 0.36], "900 K": [-0.14, -0.08, 0.1, 0.33]}, "conductivity_mass_in_electron_masses": {"300 K": [0.24, 0.26, 0.44, 1.1], "600 K": [0.33, 0.35, 0.56, 1.2], "900 K": [0.58, 0.6, 0.77, 1.5]}, "seebeck_mass_in_electron_masses": {"300 K": [0.22, 0.23, 0.45, 2.0], "600 K": [0.29, 0.32, 0.6, 1.6], "900 K": [0.55, 0.56, 0.77, 1.3]}, "highest_power_factor_over_relaxation_time_1e10_W_per_m_K2_s": {"300 K": 10, "600 K": 20, "900 K": 25}, "doping_at_that_power_factor_per_cm3": {"300 K": 7e+20, "600 K": 7e+20, "900 K": 6e+20}, "seebeck_coefficient_at_that_power_factor_microvolt_per_K": {"300 K": -70, "600 K": -107, "900 K": -134}, "with_a_coefficient_of_at_least_100_microvolt_per_K": {"highest_power_factor_over_relaxation_time_1e10_W_per_m_K2_s": {"300 K": 1.8}, "doping_at_that_power_factor_per_cm3": {"300 K": 8e+18}, "seebeck_coefficient_at_that_power_factor_microvolt_per_K": {"300 K": -141}}, "gap_of_these_bands_eV": 0.57}, "ground_state": {"method": "r²SCAN+rVV10", "program": "dft", "energy_above_hull_meV_per_atom": 5, "magnetic_order": "none"}, "notes_on_the_results": {"notes": ["The undoped crystal's own electrons and holes change the coefficient by 10 μV/K or more up to 10¹⁸ per cm³ at 600 K and up to 10¹⁹ at 900 K, and the second set's often at heavier doping and lower temperature too. Those values hang on the gap, and on giving electrons and holes the same relaxation time. r²SCAN usually makes a gap too narrow. HSE06 gives these bands a gap of 1.01 eV.", "The bands have a gap of 0.57 eV, against a gap of 0.61 eV without spin–orbit coupling.", "Within 0.3 eV of their bottom, the conduction bands have minima at Γ (one valley) and at a point near k = (0.36, 0.28, 0.13) (2 valleys, in one spin–orbit branch, 0.29 eV higher). Here k is in the reciprocal axes of the conventional cell. Valleys with a barrier of under 15 meV between them count as one. Where the coupling parts the spins, a valley that is named for a point may lie beside it.", "The undoped values hang on the gap, and the coefficient above all on the assumption that electrons and holes have the same relaxation time. At 300 K the gap is too wide for the sums to give them.", "The highest power factor is sought among the dopings of 10¹⁷ to 10²¹ per cm³ that give the coefficient the carriers' own sign, and leave the Fermi level within 0.5 eV of the gap. At 300 K its coefficient is under 100 μV/K in size, so the carriers' own conduction of heat would leave a poor thermoelectric.", "The remaining notes are on the crystal's structure and ground state.", "At its size, the gap in r²SCAN+rVV10 is typically 20 to 40% too narrow, by our tests, and can be under half the real one."]}, "run_times": {"this_property": ["r²SCAN single point, 2 runs (9 atoms): 10 s (50 k-points) and 25 s (196 k-points) on 4 vCPUs (AMD EPYC).", "r²SCAN single point with band energies (9 atoms, 100 k-points, bands at 113 k-points): 13 s on 16 vCPUs (AMD EPYC).", "r²SCAN single point with band energies (9 atoms, 100 k-points, bands at 18 k-points): 18 s on 4 vCPUs (AMD EPYC).", "r²SCAN+SOC single point with band energies, 3 runs (9 atoms, 98 k-points): from 28 s (bands at 35 k-points) to 97 s (bands at 180 k-points) on 16 vCPUs (Intel Xeon), summing to 2.8 min.", "BoltzTraP2, band interpolation and Boltzmann transport (9 atoms, 14 bands, 240 irreducible k-points): 5 s on 4 vCPUs (AMD EPYC).", "BoltzTraP2, band interpolation and search for valleys (9 atoms, 14 bands, 240 irreducible k-points): 3 s on 4 vCPUs (AMD EPYC).", "Together these used 52 vCPU-minutes."]}}